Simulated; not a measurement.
{"formula": "FeGeO3", "space_group": "C2/c", "property": "relaxed structure and formation energy", "method": {"name": "r²SCAN+U (U = 2.5 eV on Fe)", "program": "dft", "known_error": "On oxides and halides with a U in our tests, it missed measured formation enthalpies by 0.03 eV per atom and volumes by 1% on average. Its competing phases and elements may have used any of our builds. Put on one zero, their energies agreed within 0.13 meV per atom in nine of ten, but about one magnetic run in fifty ended in another state."}, "notes": ["A learned potential took the relaxation's first steps, and DFT finished it. No distortion of lower symmetry was looked for, except any that an order of spins or orbitals brings, so the crystal may be unstable against one.", "The hull is built from a list of measured and predicted phases of these elements, in the same method. Most of those were relaxed by a learned potential and then loosely by DFT, which in a few left the potential's cell as it was.", "The energies of the metals with a U, and of O₂, F₂ and Cl₂, each have a shift that is fitted to measured formation enthalpies.", "A label such as Fe1 counts that element's sites, in the structure's order.", "A crystal with this formula and space group has been made, but this one began from another, predicted structure, and needn't have the same arrangement of atoms.", "The formation energy is relative to Fe's fitted energy, diamond Ge and O₂'s fitted energy.", "Its gap is called direct or indirect in the zone of the magnetic cell, which is twice as large as the crystal's primitive cell and folds its bands.", "In our tests on oxides, the gap in r²SCAN with a U missed measured ones by 0.5 eV on average, and was about as often too wide as too narrow.", "r²SCAN+U can choose the wrong magnetic order, or give one to a crystal that really has none."], "caution": "Some of these results are doubtful; see the notes after them.", "values": {"formation_energy_eV_per_atom": -1.738, "energy_above_hull_meV_per_atom": 39, "band_gap_eV": 1.38, "gap_is_direct": true, "least_direct_gap_eV": 1.38, "density_g_per_cm3": 4.74, "volume_Å3_per_atom": 12.37, "magnetic_order": "antiferromagnetic", "kind_of_order_is_decided_in_this_method": true, "net_moment_μB_per_formula_unit": 0.0, "dimensions_of_bonding": 3, "is_polar": false, "nearest_neighbours_Å": {"Ge–O": 1.73, "Fe–O": 2.07}, "neighbours": {"Fe1": "6 O (2 at 2.09, 2 at 2.16 and 2 at 2.20 Å) [FeO₆ octahedron, angles 81 to 100°]", "Fe2": "6 O (2 at 2.07, 2 at 2.15 and 2 at 2.34 Å)", "Ge": "4 O at 1.73 to 1.78 Å [GeO₄ tetrahedron, angles 95 to 122°]", "O1": "1 Ge at 1.74 Å and 3 Fe (1 at 2.15, 1 at 2.16 and 1 at 2.20 Å)", "O2": "1 Ge at 1.73 Å and 2 Fe at 2.07 and 2.09 Å", "O3": "2 Ge at 1.76 and 1.78 Å (133° apart) and 1 Fe at 2.34 Å"}, "shortest_distances_of_other_pairs_Å": {"Fe–Ge": 2.97, "Fe–Fe": 3.21, "Ge–Ge": 3.26}, "lowest_mixture_of_other_formulas": [{"formula": "Fe2GeO4", "space_group": "Fd-3m", "share_of_atoms": 0.7, "formation_energy_eV_per_atom": -1.718, "structure_is_from": "the Materials Project"}, {"formula": "GeO2", "space_group": "P4_2/mnm", "share_of_atoms": 0.3, "formation_energy_eV_per_atom": -1.917, "structure_is_from": "the Materials Project"}], "energy_above_that_mixture_meV_per_atom": 39}, "measured": ["Measured: volume 11.36 Å³/atom (diffraction)."], "structure": {"cell": {"a": 10.421, "b": 9.14, "c": 5.592, "beta": 111.78}, "sites": [["Fe", "4e", 0, 0.0933, 0.25], ["Fe", "4e", 0, 0.7342, 0.25], ["Ge", "8f", 0.2089, 0.4087, 0.2066], ["O", "8f", 0.1118, 0.09, 0.6607], ["O", "8f", 0.1158, 0.2471, 0.1402], ["O", "8f", 0.1441, 0.4703, 0.8805]], "relaxed_in": "r²SCAN+U (U = 2.5 eV on Fe)", "before_relaxation": {"source": "a calculated one from the Alexandria database", "space_group": "C2/c", "cell": {"a": 10.619, "b": 9.248, "c": 5.661, "beta": 112.38}, "sites": [["Fe", "4e", 0, 0.0955, 0.25], ["Fe", "4e", 0, 0.7362, 0.25], ["Ge", "8f", 0.2094, 0.4096, 0.2031], ["O", "8f", 0.1117, 0.0893, 0.6607], ["O", "8f", 0.1146, 0.2499, 0.1426], ["O", "8f", 0.1461, 0.464, 0.8708]]}}, "notes_on_the_results": {"notes": ["Through its 6 O, Fe1 shares edges with 5 Fe, and corners with 6 Ge. Through its 6 O, Fe2 shares edges with 3 Fe and 2 Ge, and corners with 4 Ge. Through its 4 O, Ge shares an edge with 1 Fe, and corners with 5 Fe and 2 Ge (Ge–O–Ge 133°).", "Another structure of this formula, a measured one (COD 9016139) in space group C2/c too but with its atoms arranged differently, lies 31 meV per atom below the crystal. That structure has a formation energy of −1.769 eV per atom and 11.5 Å³ per atom, and is listed with 20 atoms in its primitive cell. On its own mesh of k-points, that structure's gap is 1.0 eV in r²SCAN+U (a full calculation may find another magnetic order, and a gap that differs by about 1 eV).", "Occupations of the d shells' natural orbitals, out of 1 for each spin, with U = 2.5 eV on Fe: Fe1, majority 1.00 × 3, 0.99 × 2 and minority 0.98, 0.10, 0.09, 0.03 × 2; Fe2, majority 1.00 × 4, 0.99 and minority 0.99, 0.13, 0.06, 0.04, 0.03.", "The electrons with a U may settle in several states, and this is the lowest that a search found in this cell."]}, "run_times": {"relaxation_and_ground_state": ["The learned potential PET-OMat, first guess at the structure, which DFT may not use (20 atoms): 7 s on 4 vCPUs (AMD EPYC).", "r²SCAN+U single point, 14 runs (20 atoms): from 9 s (30 k-points, light settings) to 28 s (30 k-points, spin-polarised, light settings) on 4 vCPUs (AMD EPYC), summing to 4.7 min.", "r²SCAN+U single point, 21 runs (spin-polarised): from 7 s (40 atoms, 16 k-points, light settings) to 36 s (20 atoms, 144 k-points) on 16 vCPUs (AMD EPYC), summing to 5.4 min.", "r²SCAN+U search for the lowest filling of the orbitals, 2 runs (spin-polarised, light settings): 31 s (40 atoms, 6 k-points) and 75 s (20 atoms, 12 k-points) on 4 vCPUs (AMD EPYC).", "r²SCAN+U relaxation (20 atoms, 36 k-points, spin-polarised, 7 steps): 11 s on 16 vCPUs (AMD EPYC).", "r²SCAN+U single point with band energies, 2 runs (40 atoms, 72 k-points, spin-polarised): 38 s (bands at 20 k-points) and 1.7 min (bands at 75 k-points) on 16 vCPUs (AMD EPYC).", "Together these used 2.6 vCPU-hours."]}}